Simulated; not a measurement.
{"material": "amorphous Al₅₁Ti₄₉ oxide", "nominal_atomic_percent": {"Al": 18.58, "O": 63.57, "Ti": 17.85}, "how_its_cells_were_made": "The learned potential PET-MAD-S 1.6 cooled 6 melts of about 97 atoms (starting temperature 3000 to 3700 K) at 66 to 82 K/ps, with its pressure corrected to DFT's, to 45% of their starting temperature, and then to 300 K in a few ps. VASP, in r²SCAN+rVV10 without spin, then relaxed each glass's atoms and volume at 0 K. Springs kept the hot anions from pairing. So fast a quench leaves more disorder than a real glass has, and the composition may really crystallise or unmix.", "cell": "Number 6 of 6. One cell's values scatter about the glass's.", "atoms_in_the_cell": {"Al": 18, "O": 61, "Ti": 17}, "structure": {"method": "A learned potential's quench, last relaxed in r²SCAN+rVV10 by our DFT code.", "cubic_cell_side_angstrom": 10.137, "positions_angstrom": {"Al": [[3.97, 6.81, 2.76], [6.85, 9.33, 8.73], [9.63, 5.13, 2.18], [9.51, 6.73, 6.06], [7.61, 5.33, 4.59], [2.93, 2.46, 6.19], [1.88, 3.93, 8.98], [1.72, 7.56, 3.97], [0.42, 2.16, 2.83], [0.54, 4.51, 4.89], [9.38, 9.63, 4.6], [1.23, 9.52, 6.35], [6.99, 8.42, 6.15], [8.1, 6.84, 8.97], [5.53, 3.55, 4.45], [3.93, 9.57, 5.33], [3.79, 1.31, 3.29], [4.77, 6.46, 5.41]], "O": [[8.71, 6.86, 0.62], [2.05, 1.54, 2.84], [0.34, 3.53, 8.14], [2.65, 7.86, 2.35], [2.18, 0.22, 9.77], [9.89, 0.88, 8.62], [5.4, 8.19, 5.29], [5.66, 2.7, 0.28], [6.35, 7.22, 10.13], [1.35, 3.17, 5.64], [1.52, 8.76, 7.94], [7.77, 8.44, 2.26], [7.9, 2.3, 1.49], [4.6, 3.03, 2.95], [3.05, 3.48, 7.76], [4.27, 3.64, 5.71], [0.17, 8.62, 3.39], [6.58, 7.7, 7.84], [0.71, 6.37, 2.1], [9.6, 9.87, 0.81], [4.74, 4.87, 9.31], [0.87, 8.04, 0.25], [4.72, 5.97, 7.09], [8.66, 8.57, 8.79], [4.52, 9.77, 3.62], [7.34, 3.6, 3.81], [3.6, 5.56, 1.58], [6.26, 1.8, 4.94], [4.03, 9.4, 7.11], [7.37, 0.41, 9.93], [9.07, 4.36, 0.76], [8.27, 5.88, 3.01], [9.07, 4.78, 5.63], [6.99, 10.07, 7.09], [6.78, 3.96, 6.74], [7.59, 9.45, 4.67], [5.58, 7.44, 2.64], [2.31, 8.84, 5.13], [0.41, 2.06, 1.03], [7.39, 5.15, 8.96], [0.14, 0.62, 5.63], [0.23, 3.88, 3.25], [8.65, 2.38, 6.62], [2.82, 3.16, 0.27], [5.14, 9.79, 9.48], [8.08, 2.76, 9.03], [9.22, 1.16, 3.48], [3.37, 6.51, 4.37], [0.8, 6.27, 4.95], [7.79, 6.92, 5.51], [1.68, 5.49, 9.69], [9.22, 6.1, 7.73], [3.59, 7.54, 9.42], [5.39, 2.16, 7.73], [1.98, 1.11, 7.11], [5.81, 5.36, 4.52], [9.84, 8.47, 6.01], [4.0, 0.97, 1.46], [6.42, 0.53, 2.41], [3.56, 1.22, 5.08], [6.21, 4.92, 1.43]], "Ti": [[4.88, 3.94, 7.54], [5.73, 0.91, 0.64], [5.08, 6.61, 8.84], [0.33, 1.99, 6.97], [8.97, 1.44, 0.04], [7.55, 1.88, 3.27], [4.57, 4.0, 1.19], [6.84, 1.79, 6.68], [8.49, 4.22, 7.59], [7.45, 3.88, 0.27], [2.02, 6.69, 0.78], [7.1, 6.76, 1.65], [2.29, 1.51, 0.87], [0.2, 9.25, 9.14], [3.36, 9.29, 8.71], [9.63, 8.24, 1.68], [6.24, 9.05, 3.41]]}}, "density": {"method": "The volume that VASP's r²SCAN+rVV10 gave after the learned potential's quench.", "known_error": "It was 4% from the measured density (root mean square) in 45 oxide glasses and dense films.", "g_per_cm3": 3.63}, "thermal_conductivity": {"method": "Calculated by the harmonic theory of Allen and Feldman, in r²SCAN+rVV10 without spin, by our plane-wave PAW DFT code. That relaxed the cell's atoms again at its volume, to 0.003 eV/Å, and found its force constants by perturbation theory, at 500 eV and Γ. They were interpolated to 4×4×4 wavevectors, with the long-ranged forces of the Born charges. A mode's diffusivity sums its couplings to the others by the heat flux, and we gave that sum's delta function a Gaussian's standard deviation of 1.4 meV, which is four spacings of the lower half of the modes. The modes have Bose–Einstein statistics, and the structure is frozen at every temperature. Anharmonicity, the long free paths of sound waves, any electrons' heat and a film's interfaces are left out.", "known_error": "It usually reads low, and it failed its check on films. For about 55 bulk oxide glasses at room temperature, it gave a median 0.8 of the measured value, and 0.65 to 1.1 for eight in ten. About a quarter of those were measured as diffusivities, which we multiplied by our own heat capacities. For 19 oxide and nitride films the median was 0.8 too, but that range was 0.5 to 1.6, and it predicted the changes between one laboratory's films no better than assuming none. In–Zn and In–Ga–Zn oxides read 0.45 to 0.75, and no oxide of Hf or Zr could be checked. Other temperatures are nearly unchecked, and the cold values can be much lower still, as Si₃N₄'s was at 100 K.", "cautions": ["Some of these results are doubtful; see the notes after them."], "at_300_k_w_per_m_k": 1.42, "along_x_y_and_z_at_300_k_w_per_m_k": [1.41, 1.46, 1.38], "by_temperature_w_per_m_k": {"100 K": 0.574, "150 K": 0.891, "200 K": 1.13, "250 K": 1.3, "300 K": 1.42, "400 K": 1.57, "500 K": 1.66, "600 K": 1.71}, "notes_on_the_results": {"cautions": ["In this cell, halving or doubling the Gaussian changes the value at 100 K by 11%."]}}, "dielectric_response": {"method": "Perturbation theory in r²SCAN+rVV10 by our DFT code, on a shifted 2×2×2 mesh, with the ions' part from the harmonic modes at Γ. One soft mode can dominate that part in a cell.", "known_error": "These weren't themselves checked against measurements. In 356 oxide cells both constants were a median 2% above those of a method in VASP, whose static constant erred by about 25% against measured oxides. That one was 1.6 to 1.8 times too high for five of nine films with much La or Zr, and only 0.4 to 0.6 of the four highest measured constants, those of Nb₂O₅, SrTa₂O₆, LaLuO₃ and a bismuth borate.", "electronic_dielectric_constant": 4.26, "static_dielectric_constant": 18.4, "mean_born_charges_e": {"Al": 3.11, "O": -2.27, "Ti": 4.86}}, "run_times": ["r²SCAN+rVV10 relaxation, perturbation theory with a field and Allen–Feldman sums in our DFT code (96 atoms): 338 s on 16 vCPUs (AMD EPYC)."]}